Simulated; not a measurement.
{"material": "amorphous Si₇₁B₂₃Zr₆ oxide", "family": "silicate glasses and oxynitrides", "design": {"base": "Si", "second": "B", "second_percent": 23, "third": "Zr", "third_percent": 6, "fourth": null, "fourth_percent": 0, "nitrogen": 0}, "nominal_atomic_percent": {"B": 7.97, "O": 65.34, "Si": 24.61, "Zr": 2.08}, "method": "One cell of this glass, which learned potentials quenched from the melt and DFT then relaxed. One cell's values scatter about the glass's. Springs kept the hot anions from pairing. So fast a quench leaves more disorder than a real glass has, and the composition may really crystallise or unmix. VASP then calculated the cells in r²SCAN+rVV10 at one k-point, without spin. A cell counts as relaxed if no force is over 0.15 eV/Å. A learned potential proposes how the ions follow a strain or a field, and directions in which it slides are pinned. That can leave one cell's modulus a fifth too high. The moduli are Voigt's averages, an upper bound. Neighbours are counted within 1.32 times the cation's usual distance to its three nearest anions, and their means are over the cations. The mean bond length averages each kind of bond's median. The formation energy is from the elements' crystals and molecules, whose runs had their own cutoff and k-meshes, with no correction. The electrons' responses are plain r²SCAN's. The spectrum is of independent electrons on a finer mesh, with the empty bands raised by HSE06's shift. Tauc's line is fitted where α is 30,000 to 100,000 per cm, and no gap is given where it ends well below the cells' lowest transitions. The index is at 633 nm, from ε∞ in a finite field, with that spectrum's dispersion.", "check_against_measurements": {"summary": "Against measurements on dense films and bulk glasses of oxides and oxynitrides, this method's mean error, and its root-mean-square error in a change, were: density 1% low and 5% (45 cases); Young's modulus 18% low and 21% (29 cases); index 1% high and 3% (34 cases); dielectric constant κ 3% low and 37% (76 cases); Tauc gap 13% low and 23% (31 cases, and 1 with no value). Over amorphous materials of all sorts, they were 1% high and 2% for 50 bond lengths, and 1% high and 13% for 53 coordination numbers. No formation energy or thermal conductivity was compared.", "properties": {"density": {"bar": "met", "least_change_taken_as_resolved": "12%"}, "Young's modulus": {"bar": "missed, with an error in a change of 21% (23% among films), against a bar of 11% and 64% for predicting no change", "least_change_taken_as_resolved": "26%"}, "refractive index": {"bar": "missed, with an error in a change of 4.1% among films, against a bar of 3.5% and 19% for predicting no change", "least_change_taken_as_resolved": "7%"}, "dielectric constant κ": {"bar": "missed, with an error in a change of 37% (45% among films), against a bar of 15% and 90% for predicting no change", "least_change_taken_as_resolved": "57%"}, "Tauc gap": {"bar": "missed, with an error in a change of 23%, against a bar of 9% and 39% for predicting no change", "least_change_taken_as_resolved": "26%"}, "mean bond length": {"bar": "missed, with an error in a change of 2.7% among films, against a bar of 2% and 22% for predicting no change", "least_change_taken_as_resolved": "4%"}, "mean coordination number": {"bar": "missed, with an error in a change of 13% (15% among films), against a bar of 10% and 69% for predicting no change", "least_change_taken_as_resolved": "17%"}}}, "atoms_in_the_cell": {"B": 8, "O": 64, "Si": 24, "Zr": 2}, "density_g_per_cm3": 2.503, "youngs_modulus_gpa": 63.825, "mean_coordination": 3.853, "mean_bond_length_angstrom": 1.609, "formation_energy_ev_per_atom": -2.913, "bulk_modulus_gpa": 40.009, "shear_modulus_gpa": 25.859, "failures": [], "structure_from_the_learned_potential": {"cubic_cell_side_angstrom": 10.948, "positions_angstrom": {"B": [[10.844, 4.546, 7.632], [6.852, 5.074, 9.247], [7.553, 2.888, 9.83], [10.315, 9.317, 2.188], [0.486, 0.269, 10.322], [6.598, 5.495, 6.864], [2.209, 5.893, 5.981], [3.971, 7.563, 9.164]], "O": [[0.176, 1.86, 2.066], [7.7, 10.254, 0.078], [10.221, 4.614, 6.447], [10.261, 7.281, 5.31], [4.892, 4.535, 3.028], [5.948, 9.584, 6.421], [8.794, 7.105, 8.907], [7.39, 5.87, 5.834], [4.391, 2.084, 10.665], [2.01, 7.364, 0.956], [0.521, 1.209, 9.295], [7.863, 7.793, 0.31], [4.906, 10.241, 3.931], [8.762, 1.622, 3.25], [8.739, 0.333, 8.757], [4.604, 0.808, 6.176], [4.406, 3.981, 8.753], [8.974, 9.578, 2.213], [10.669, 8.049, 1.899], [6.923, 1.75, 10.364], [8.627, 2.862, 9.026], [2.507, 10.388, 7.208], [4.326, 6.71, 1.769], [10.36, 10.403, 10.484], [3.77, 9.226, 1.812], [1.488, 0.29, 0.288], [2.179, 3.31, 9.98], [6.959, 0.494, 4.83], [5.376, 0.268, 1.31], [9.134, 1.374, 0.519], [6.966, 4.096, 10.171], [6.43, 6.329, 9.639], [1.99, 3.034, 4.185], [6.076, 2.634, 1.771], [8.821, 5.796, 3.087], [2.213, 0.647, 4.991], [1.776, 7.081, 6.464], [2.036, 5.644, 4.667], [2.862, 1.797, 8.025], [10.796, 5.677, 1.073], [4.384, 2.081, 3.825], [9.266, 3.657, 1.635], [0.32, 10.25, 2.49], [6.795, 3.065, 4.251], [0.145, 0.714, 6.683], [4.025, 8.14, 10.401], [4.12, 4.561, 0.391], [6.802, 8.85, 8.904], [0.092, 7.552, 10.222], [0.427, 3.254, 7.961], [2.53, 0.944, 2.506], [10.822, 8.181, 7.716], [0.807, 9.391, 5.517], [5.24, 5.717, 6.882], [7.164, 4.849, 7.937], [6.424, 9.047, 2.138], [2.395, 4.817, 2.266], [3.462, 6.319, 8.962], [8.638, 2.13, 5.929], [10.948, 4.601, 3.489], [10.948, 5.573, 8.517], [2.797, 4.959, 6.801], [4.808, 10.748, 8.511], [4.443, 8.205, 8.066]], "Si": [[3.709, 0.489, 7.512], [4.007, 5.268, 7.842], [2.814, 1.675, 3.922], [3.792, 3.499, 10.192], [5.108, 9.981, 2.329], [1.564, 2.393, 8.81], [7.462, 7.582, 9.69], [1.624, 4.486, 3.638], [5.561, 9.371, 7.996], [1.119, 0.554, 1.854], [0.447, 7.993, 6.212], [9.919, 4.991, 2.238], [7.831, 1.828, 4.574], [3.942, 5.156, 1.874], [1.355, 10.795, 6.105], [8.857, 0.195, 10.364], [10.404, 7.092, 8.83], [9.525, 2.09, 1.896], [0.437, 7.156, 0.785], [3.529, 7.871, 0.976], [7.751, 9.127, 1.236], [5.595, 10.751, 5.326], [5.715, 1.646, 0.539], [5.534, 3.071, 3.232]], "Zr": [[9.592, 1.718, 7.625], [9.187, 5.693, 5.06]]}}, "structure_relaxed_by_dft": {"cubic_cell_side_angstrom": 10.928, "positions_angstrom": {"B": [[10.826, 4.55, 7.604], [6.82, 5.049, 9.23], [7.557, 2.874, 9.824], [10.311, 9.299, 2.205], [0.478, 0.25, 10.3], [6.558, 5.482, 6.849], [2.18, 5.886, 5.971], [3.969, 7.554, 9.149]], "O": [[0.2, 1.876, 2.035], [7.68, 10.216, 0.094], [10.199, 4.607, 6.417], [10.23, 7.261, 5.283], [4.905, 4.541, 3.028], [5.954, 9.58, 6.418], [8.761, 7.058, 8.89], [7.365, 5.876, 5.832], [4.382, 2.076, 10.65], [2.023, 7.328, 0.902], [0.502, 1.22, 9.292], [7.848, 7.756, 0.319], [4.884, 10.229, 3.937], [8.773, 1.612, 3.248], [8.705, 0.323, 8.734], [4.605, 0.822, 6.181], [4.382, 3.973, 8.739], [8.959, 9.52, 2.228], [10.705, 8.042, 1.906], [6.919, 1.732, 10.35], [8.651, 2.862, 9.039], [2.508, 10.367, 7.2], [4.33, 6.711, 1.776], [10.333, 10.359, 10.452], [3.741, 9.216, 1.817], [1.49, 0.264, 0.281], [2.163, 3.309, 9.987], [6.948, 0.503, 4.812], [5.367, 0.261, 1.316], [9.121, 1.343, 0.524], [6.952, 4.075, 10.16], [6.396, 6.31, 9.613], [1.988, 3.028, 4.176], [6.082, 2.623, 1.772], [8.797, 5.795, 3.053], [2.229, 0.647, 4.982], [1.755, 7.078, 6.451], [2.006, 5.635, 4.656], [2.846, 1.799, 8.023], [10.77, 5.67, 1.045], [4.401, 2.088, 3.83], [9.237, 3.643, 1.611], [0.31, 10.261, 2.501], [6.818, 3.079, 4.244], [0.157, 0.718, 6.672], [4.056, 8.13, 10.387], [4.132, 4.556, 0.393], [6.794, 8.831, 8.9], [0.07, 7.565, 10.194], [0.426, 3.259, 7.947], [2.548, 0.951, 2.495], [10.764, 8.185, 7.686], [0.804, 9.382, 5.492], [5.2, 5.703, 6.861], [7.112, 4.813, 7.917], [6.398, 9.015, 2.146], [2.404, 4.812, 2.26], [3.439, 6.316, 8.945], [8.637, 2.137, 5.921], [10.92, 4.579, 3.454], [0.007, 5.581, 8.484], [2.751, 4.943, 6.799], [4.804, 10.736, 8.517], [4.441, 8.196, 8.048]], "Si": [[3.706, 0.496, 7.515], [3.971, 5.255, 7.827], [2.83, 1.678, 3.917], [3.782, 3.493, 10.182], [5.086, 9.959, 2.336], [1.55, 2.4, 8.807], [7.44, 7.553, 9.678], [1.616, 4.477, 3.623], [5.559, 9.361, 7.992], [1.135, 0.559, 1.847], [0.428, 7.988, 6.189], [9.891, 4.981, 2.205], [7.837, 1.826, 4.565], [3.951, 5.155, 1.873], [1.364, 10.776, 6.089], [8.831, 0.175, 10.343], [10.371, 7.088, 8.803], [9.521, 2.081, 1.883], [0.443, 7.147, 0.765], [3.53, 7.861, 0.97], [7.732, 9.088, 1.251], [5.586, 10.742, 5.323], [5.709, 1.635, 0.542], [5.549, 3.078, 3.23]], "Zr": [[9.588, 1.711, 7.621], [9.146, 5.679, 5.032]]}}, "run_times": ["melt and quench on the learned potential PET-MAD-S 1.6 (with VASP's single points, to correct its pressure), 6 runs (98 to 101 atoms): 5,434 to 7,959 s each on 4 vCPUs (AMD EPYC).", "r²SCAN+rVV10 relaxation in VASP, 6 runs (98 to 101 atoms): 257 to 678 s each on 16 vCPUs (AMD EPYC).", "r²SCAN response to a field in VASP, 4 runs (98 to 101 atoms): 942 to 2,380 s each on 16 vCPUs (AMD EPYC, Intel Xeon).", "r²SCAN+rVV10 force constants in VASP, 4 runs (98 to 101 atoms): 467 to 914 s each on 16 vCPUs (AMD EPYC).", "r²SCAN+rVV10 elastic constants in VASP, 6 runs (98 to 101 atoms): 638 to 1,311 s each on 16 vCPUs (AMD EPYC, Intel Xeon).", "HSE06 levels in VASP, 4 runs (98 to 101 atoms): 156 to 249 s each on 16 vCPUs (AMD EPYC).", "r²SCAN optical spectrum in VASP, 4 runs (98 to 101 atoms): 355 to 847 s each on 16 vCPUs (AMD EPYC, Intel Xeon).", "r²SCAN response to a field in VASP (again, by damped steps, as the Born charges had missed their sum rule) (98 atoms): 1,078 s on 16 vCPUs (Intel Xeon)."]}